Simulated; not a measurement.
{"formula": "Ca2ZnIn", "space_group": "P4/mmm", "property": "relaxed structure and formation energy", "method": {"name": "r²SCAN", "program": "dft", "known_error": "On alloys and other crystals with few anions or none in our tests, it missed measured formation enthalpies by 0.05 eV per atom and volumes by 1.5% on average. Its competing phases and elements may have used any of our builds. Put on one zero, their energies agreed within 0.13 meV per atom in nine of ten, but about one magnetic run in fifty ended in another state."}, "notes": ["A learned potential took the relaxation's first steps, and DFT finished it. No distortion of lower symmetry was looked for, except any that an order of spins or orbitals brings, so the crystal may be unstable against one.", "The hull is built from a list of measured and predicted phases of these elements, in the same method. Most of those were relaxed by a learned potential and then loosely by DFT, which in a few left the potential's cell as it was.", "The states at the Fermi level are averaged over about 0.1 eV.", "The formation energy is relative to fcc Ca, hcp Zn and tetragonal In."], "caution": "Some of these results are doubtful; see the notes after them.", "values": {"formation_energy_eV_per_atom": -0.411, "energy_above_hull_meV_per_atom": 30, "cohesive_energy_eV_per_atom": 2.42, "band_gap_eV": 0.0, "states_at_fermi_level_per_eV_per_atom": 0.51, "unenhanced_sommerfeld_coefficient_mJ_per_K2_per_mol_of_atoms": 1.21, "density_g_per_cm3": 4.11, "volume_Å3_per_atom": 26.29, "magnetic_order": "none", "dimensions_of_bonding": 3, "is_polar": false, "nearest_neighbours_Å": {"Ca–Zn": 3.17, "Ca–In": 3.33}, "neighbours": {"Ca": "4 Zn at 3.17 Å, 4 In at 3.33 Å and 5 Ca (1 at 3.63 and 4 at 3.67 Å)", "Zn": "8 Ca at 3.17 Å [cube]", "In": "8 Ca at 3.33 Å and 4 In at 3.67 Å"}, "shortest_distances_of_other_pairs_Å": {"Zn–Zn": 3.67, "Zn–In": 3.9}, "lowest_mixture_of_other_formulas": [{"formula": "Ca2In", "space_group": "Pnma", "share_of_atoms": 0.375, "formation_energy_eV_per_atom": -0.468, "structure_is_from": "the Materials Project"}, {"formula": "CaZn2", "space_group": "Imma", "share_of_atoms": 0.375, "formation_energy_eV_per_atom": -0.318, "structure_is_from": "the Materials Project"}, {"formula": "CaIn", "space_group": "I4/mmm", "share_of_atoms": 0.25, "formation_energy_eV_per_atom": -0.586, "structure_is_from": "the Materials Project"}], "energy_above_that_mixture_meV_per_atom": 30}, "structure": {"cell": {"a": 3.674, "c": 7.79}, "sites": [["Ca", "2g", 0, 0, 0.2327], ["Zn", "1c", 0.5, 0.5, 0], ["In", "1d", 0.5, 0.5, 0.5]], "relaxed_in": "r²SCAN", "before_relaxation": {"source": "a calculated one from the Alexandria database", "space_group": "Pmmm", "cell": {"a": 3.666, "b": 3.788, "c": 7.721}, "sites": [["Ca", "2q", 0, 0, 0.2339], ["Zn", "1f", 0.5, 0.5, 0], ["In", "1h", 0.5, 0.5, 0.5]]}}, "notes_on_the_results": {"notes": ["The crystal's relaxation began in space group Pmmm with 4 atoms in the primitive cell, and ended within 0.03 Å of the higher symmetry of space group P4/mmm.", "Another structure of this formula, one from the Materials Project in space group Fm-3m, is level with the crystal, and has nearly the same volume.", "No moments survive from a start with parallel spins."]}, "run_times": {"relaxation_and_ground_state": ["The learned potential PET-MAD, first guess at the structure, which DFT may not use (4 atoms): 15 s on 4 vCPUs (AMD EPYC).", "r²SCAN single point, 3 runs (4 atoms): from 7 s (294 k-points, light settings) to 12 s (294 k-points, spin-polarised, light settings) on 4 vCPUs (AMD EPYC), summing to 29 s.", "r²SCAN relaxation (4 atoms, 360 k-points, 7 steps): 21 s on 4 vCPUs (AMD EPYC).", "r²SCAN relaxation (4 atoms, 2,028 k-points, 5 steps): 14 s on 16 vCPUs (AMD EPYC).", "r²SCAN single point with band energies (4 atoms, 432 k-points, bands at 205 k-points): 13 s on 4 vCPUs (AMD EPYC).", "Together these used 8.9 vCPU-minutes."]}}